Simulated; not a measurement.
{"material": "HfSi on BeTe(001)", "family": "semiconductors under one contact", "design": {"semiconductor": "BeTe", "face": "(001)", "contact": "HfSi"}, "name": "HfSi on BeTe(001)", "semiconductor": "BeTe", "semiconductor_face": "(001)", "contact": "HfSi", "contact_structure": "FeB type", "contact_space_group": "Pnma", "spin": "none, so any magnetic order is left out", "terminating_element": null, "segregated_element": null, "method": "Periodic cells of alternating semiconductor and contact, each with two interfaces and its own orientation of the contact, which takes the strain. The learned potential PET-MAD chose each cell's endings and arrangement. Our DFT code then relaxed all but the semiconductor's middle in r²SCAN (PAW, 480 eV). A barrier joins r²SCAN's Fermi level to the bulk's HSE06 band edges through the electrostatic potential in that middle, with spin–orbit coupling in the valence edge. It and the interface energy are means of the cell's two interfaces. The interface energy is against the bulk semiconductor and the strained contact, whose strain energy is the learned potential's, at the chemical potentials given, which are in the middle of any range that is left free, and against the pure element for any added atoms. That with no reservoir has each cell at the potentials that favour it least, of those that the two crystals allow. A relaxation has settled once its forces are under 0.12 eV/Å and the next step promises under 0.03 eV, or once they are under 0.35 eV/Å and two steps have gained under 0.03 eV.", "check_against_measurements": {"summary": "The calculated electron barriers were compared with 84 published values, for cleanly laid metals and a few silicides on 16 semiconductors, and their difference between two semiconductors under one contact was 0.42 eV off (root mean square), or 0.38 eV without two partly finished cases. Diamond, SiC, GaN and ZnO were then set aside, as their barriers had been 0.6 to 1.2 eV off in separate checks of changing the contact, and on the other eleven it was 0.30 eV off, against 0.58 eV for predicting none, with barriers that were 0.16 eV too low on average, and nearly 0.4 eV on ZnS, ZnTe and CdTe. The difference between two contacts on one III–V crystal was worse than predicting none, and so was that between two nitrides or other such compounds on Si or Ge. On Ge, counting a later comparison, six of the seven contacts that were calculated under 0.35 eV measure 0.49 to 0.60. The ordered alloys, InAs, GaSb, AlSb, AlP, BP, BAs, BeTe, CdSe, the polar faces of CdS, compound contacts on any of these but Si and Ge, hole barriers, interface energies and the effect of changing the face are unchecked.", "properties": {"electron barrier": {"bar": "missed, with an error in a change of 0.42 eV, against a bar of 0.40 and 1.50 for predicting no change, once two partly finished cases are counted", "least_change_taken_as_resolved": "0.45 eV"}}, "failed": {"a barrier's change between two contacts on one III–V crystal": "an error in a change of 0.22 eV, against a bar of 0.40 and 0.17 for predicting no change", "a barrier's change between two nitrides or other such compounds on Si or Ge": "an error in a change of 0.36 eV, against a bar of 0.40 and 0.26 for predicting no change"}}, "notes": ["with one cell, the barrier is that of the arrangement found, and another search could give a different one", "every interface is clean and at 0 K; the search lets the outer 3 to 4 Å of each crystal mix, which for a reactive metal can take up most or all of the contact, as that may be only 11 Å thick", "the search is short and can miss the lowest arrangement, and the barriers have no image lowering or band bending", "the k-mesh is shifted to leave out the zone's centre, so states at a band's very edge aren't sampled; a negative barrier means that the Fermi level lies in the band, and its size is rough", "VASP supplied the band edges' small steps from the k-mesh to the true extrema, and the spin–orbit shift"], "caution": "Some of these results are doubtful; see the notes after them.", "electron_barrier_eV": 1.82, "hole_barrier_eV": 0.59, "hse06_band_gap_eV": 2.41, "interface_energy_J_per_m2": 1.35, "interface_energy_with_no_reservoir_J_per_m2": 2.3, "values_are": "means over the cells", "cells_without_a_result": 0, "barrier_standard_error_eV": 0.25, "barrier_standard_error_is": "from the difference between a cell's two interfaces", "chemical_potentials_against_the_elements_eV": {"Be": -0.47, "Te": -0.47, "Hf": -0.86, "Si": -0.86}, "cells": [{"contact_face": "(100)", "contact_strains_percent": [2.7, -5.1], "area_angstrom2": 96.1, "formula": "Be46Hf49Si40Te54", "electron_barrier_eV": 1.82, "hole_barrier_eV": 0.59, "interface_energy_J_per_m2": 1.35, "rough_electron_barriers_at_the_semiconductors_upper_and_lower_faces_from_the_field_in_its_middle_eV": [1.57, 2.08], "k_mesh": [4, 4, 1], "largest_force_eV_per_angstrom": 0.049, "relaxation_settled": true, "thickest_mixed_layer_angstrom": 0.0, "contact_atoms": 89, "contact_atoms_over_3.6_angstrom_from_the_semiconductors": 69, "structure_from_the_learned_potential": {"lattice_angstrom": [[4.002, 8.005, 0.0], [-8.005, 8.005, 0.0], [4.922, -1.785, 41.617]], "species": ["Si", "Si", "Si", "Si", "Si", "Si", "Si", "Si", "Si", "Si", "Hf", "Hf", "Hf", "Hf", "Hf", "Hf", "Hf", "Hf", "Hf", "Hf", "Te", "Te", "Te", "Te", "Te", "Te", "Be", "Be", "Be", "Be", "Be", "Te", "Te", "Te", "Te", "Te", "Te", "Be", "Be", "Be", "Be", "Be", "Be", "Te", "Te", "Te", "Te", "Te", "Te", "Be", "Be", "Be", "Be", "Be", "Be", "Te", "Te", "Te", "Te", "Te", "Te", "Be", "Be", "Be", "Be", "Be", "Be", "Te", "Te", "Te", "Te", "Te", "Te", "Be", "Be", "Be", "Be", "Be", "Be", "Te", "Te", "Te", "Te", "Te", "Te", "Be", "Be", "Be", "Be", "Be", "Be", "Te", "Te", "Te", "Te", "Te", "Te", "Be", "Be", "Be", "Be", "Be", "Be", "Te", "Te", "Te", "Te", "Te", "Te", "Be", "Be", "Be", "Be", "Be", "Te", "Te", "Te", "Te", "Te", "Te", "Hf", "Hf", "Hf", "Hf", "Hf", "Hf", "Hf", "Hf", "Hf", "Si", "Si", "Si", "Si", "Si", "Si", "Si", "Si", "Si", "Si", "Hf", "Hf", "Hf", "Hf", "Hf", "Hf", "Hf", "Hf", "Hf", "Hf", "Si", "Si", "Si", "Si", "Si", "Si", "Si", "Si", "Si", "Si", "Hf", "Hf", "Hf", "Hf", "Hf", "Hf", "Hf", "Hf", "Hf", "Hf", "Si", "Si", "Si", "Si", "Si", "Si", "Si", "Si", "Si", "Si", "Hf", "Hf", "Hf", "Hf", "Hf", "Hf", "Hf", "Hf", "Hf", "Hf"], "cartesian_positions_angstrom": [[2.475, 5.23, -15.903], [-6.318, 6.799, -15.875], [-0.74, 3.617, -15.869], [-3.094, 8.457, -15.823], [0.068, 10.037, -15.81], [3.423, 7.335, -15.361], [-5.395, 8.943, -15.341], [-3.0, 4.202, -15.323], [0.203, 5.754, -15.312], [-2.188, 10.6, -15.275], [1.47, 3.264, -14.465], [2.289, 9.579, -14.445], [-3.378, 12.854, -14.393], [-4.13, 6.506, -14.378], [-0.924, 8.048, -14.285], [-6.973, 8.047, -13.424], [1.838, 6.509, -13.422], [-1.341, 4.873, -13.379], [-3.86, 9.804, -13.378], [-0.534, 11.465, -13.335], [-2.129, 2.552, -11.89], [-6.246, 10.209, -11.779], [-1.638, 9.485, -11.702], [-3.902, 13.92, -11.585], [-4.05, 5.862, -11.511], [-0.027, 6.247, -11.246], [-1.964, 13.988, -9.903], [2.067, 6.038, -9.826], [-2.138, 5.99, -9.779], [-5.153, 10.022, -9.618], [-2.8, 9.932, -9.595], [2.032, 8.085, -8.619], [-2.028, 11.998, -8.518], [-5.96, 7.98, -8.515], [-1.992, 3.977, -8.533], [-5.934, 12.025, -8.476], [-2.09, 7.971, -8.387], [3.942, 8.02, -7.138], [0.087, 7.982, -7.132], [-3.943, 3.989, -7.113], [-0.043, 4.031, -7.099], [-3.978, 12.081, -7.018], [-4.045, 7.929, -6.971], [0.002, 2.008, -5.688], [0.013, 6.012, -5.663], [0.007, 9.986, -5.688], [-4.018, 5.948, -5.619], [-4.009, 10.012, -5.656], [-3.993, 14.059, -5.642], [-2.001, 14.008, -4.245], [-6.004, 10.006, -4.245], [2.001, 6.004, -4.245], [-2.001, 2.001, -4.245], [-2.001, 6.004, -4.245], [-2.001, 10.006, -4.245], [-6.004, 8.005, -2.83], [-6.004, 12.007, -2.83], [2.001, 8.005, -2.83], [-2.001, 4.002, -2.83], [-2.001, 8.005, -2.83], [-2.001, 12.007, -2.83], [-4.002, 4.002, -1.415], [-4.002, 8.005, -1.415], [-4.002, 12.007, -1.415], [0.0, 0.0, -1.415], [0.0, 4.002, -1.415], [0.0, 8.005, -1.415], [-4.002, 6.004, 0.0], [-4.002, 10.006, 0.0], [-4.002, 14.008, 0.0], [0.0, 2.001, 0.0], [0.0, 6.004, 0.0], [0.0, 10.006, 0.0], [-2.001, 2.001, 1.415], [-2.001, 6.004, 1.415], [-2.001, 10.006, 1.415], [-6.004, 6.004, 1.415], [-6.004, 10.006, 1.415], [2.001, 6.004, 1.415], [-2.001, 4.002, 2.83], [-2.001, 8.005, 2.83], [-2.001, 12.007, 2.83], [-6.004, 8.005, 2.83], [-6.004, 12.007, 2.83], [2.001, 8.005, 2.83], [0.0, 0.0, 4.245], [0.0, 4.002, 4.245], [0.0, 8.005, 4.245], [-4.002, 4.002, 4.245], [-4.002, 8.005, 4.245], [-4.002, 12.007, 4.245], [-0.009, 1.99, 5.685], [0.032, 6.0, 5.635], [-0.004, 10.012, 5.677], [-4.022, 6.004, 5.656], [-4.004, 10.006, 5.672], [-4.008, 14.014, 5.656], [-1.976, 6.014, 6.954], [2.003, 6.063, 7.086], [-6.028, 6.099, 7.083], [-2.008, 10.055, 7.075], [1.984, 9.892, 7.117], [-6.0, 9.916, 7.106], [-2.013, 4.068, 8.433], [-2.091, 12.102, 8.517], [-5.978, 11.988, 8.493], [-1.952, 7.961, 8.42], [2.115, 7.938, 8.586], [-6.101, 7.979, 8.611], [0.074, 8.121, 9.708], [-0.002, 3.733, 9.652], [-4.045, 4.144, 9.753], [-4.008, 8.155, 9.552], [-4.068, 11.957, 10.02], [0.062, 10.155, 10.979], [-3.77, 9.774, 11.31], [-0.094, 2.42, 11.597], [-3.92, 5.593, 11.865], [-0.265, 6.924, 11.975], [-4.397, 13.218, 12.046], [0.893, 4.67, 13.246], [-1.587, 9.449, 13.231], [-2.471, 3.119, 13.234], [-4.859, 7.977, 13.272], [-4.386, 11.071, 14.169], [-2.073, 6.252, 14.194], [-1.307, 12.626, 14.231], [0.44, 1.538, 14.286], [1.203, 7.89, 14.32], [-6.608, 7.117, 14.982], [2.404, 5.63, 15.116], [-0.853, 4.016, 15.118], [-0.069, 10.372, 15.148], [-3.268, 8.765, 15.153], [-4.285, 6.653, 15.688], [-1.01, 8.215, 15.717], [-1.776, 1.871, 15.706], [1.437, 3.5, 15.724], [-3.42, 13.013, 15.771], [0.17, 5.938, 16.66], [-2.246, 10.713, 16.668], [3.354, 7.558, 16.694], [-3.065, 4.352, 16.643], [-5.469, 9.123, 16.636], [-0.238, 2.738, 17.714], [-2.662, 7.517, 17.709], [-5.055, 12.341, 17.761], [0.558, 9.132, 17.71], [-5.86, 5.928, 17.737], [-1.403, 5.041, 18.653], [-3.816, 9.836, 18.656], [1.798, 6.648, 18.676], [-0.6, 11.442, 18.659], [-7.0, 8.239, 18.668], [-6.069, 10.358, 19.261], [-0.466, 7.162, 19.254], [-2.86, 11.952, 19.267], [2.744, 8.77, 19.257], [-3.666, 5.556, 19.256], [0.784, 4.673, 20.2], [-1.622, 9.469, 20.189], [-4.018, 14.276, 20.202], [-2.416, 3.072, 20.197], [-4.82, 7.866, 20.199], [0.384, 1.47, 21.264], [-2.019, 6.268, 21.256], [-4.423, 11.072, 21.258], [1.185, 7.874, 21.256], [-1.22, 12.672, 21.256], [-0.856, 3.963, 22.198], [-3.27, 8.761, 22.195], [2.34, 5.57, 22.202], [-0.066, 10.361, 22.191], [-6.472, 7.164, 22.201], [1.405, 3.444, 22.795], [-1.002, 8.241, 22.781], [-3.407, 13.045, 22.788], [-1.803, 1.841, 22.789], [-4.211, 6.639, 22.785], [0.169, 5.934, 23.748], [-2.257, 10.728, 23.728], [3.359, 7.542, 23.754], [-3.045, 4.328, 23.72], [-5.46, 9.126, 23.741], [-0.248, 2.739, 24.784], [-2.649, 7.532, 24.767], [-5.053, 12.37, 24.797], [0.553, 9.139, 24.785], [-5.87, 5.938, 24.786]]}, "structure_relaxed_in_r2scan": {"lattice_angstrom": [[4.002, 8.005, 0.0], [-8.005, 8.005, 0.0], [4.911, -1.786, 41.494]], "species": ["Si", "Si", "Si", "Si", "Si", "Si", "Si", "Si", "Si", "Si", "Hf", "Hf", "Hf", "Hf", "Hf", "Hf", "Hf", "Hf", "Hf", "Hf", "Te", "Te", "Te", "Te", "Te", "Te", "Be", "Be", "Be", "Be", "Be", "Te", "Te", "Te", "Te", "Te", "Te", "Be", "Be", "Be", "Be", "Be", "Be", "Te", "Te", "Te", "Te", "Te", "Te", "Be", "Be", "Be", "Be", "Be", "Be", "Te", "Te", "Te", "Te", "Te", "Te", "Be", "Be", "Be", "Be", "Be", "Be", "Te", "Te", "Te", "Te", "Te", "Te", "Be", "Be", "Be", "Be", "Be", "Be", "Te", "Te", "Te", "Te", "Te", "Te", "Be", "Be", "Be", "Be", "Be", "Be", "Te", "Te", "Te", "Te", "Te", "Te", "Be", "Be", "Be", "Be", "Be", "Be", "Te", "Te", "Te", "Te", "Te", "Te", "Be", "Be", "Be", "Be", "Be", "Te", "Te", "Te", "Te", "Te", "Te", "Hf", "Hf", "Hf", "Hf", "Hf", "Hf", "Hf", "Hf", "Hf", "Si", "Si", "Si", "Si", "Si", "Si", "Si", "Si", "Si", "Si", "Hf", "Hf", "Hf", "Hf", "Hf", "Hf", "Hf", "Hf", "Hf", "Hf", "Si", "Si", "Si", "Si", "Si", "Si", "Si", "Si", "Si", "Si", "Hf", "Hf", "Hf", "Hf", "Hf", "Hf", "Hf", "Hf", "Hf", "Hf", "Si", "Si", "Si", "Si", "Si", "Si", "Si", "Si", "Si", "Si", "Hf", "Hf", "Hf", "Hf", "Hf", "Hf", "Hf", "Hf", "Hf", "Hf"], "cartesian_positions_angstrom": [[2.495, 5.238, -15.886], [-6.29, 6.788, -15.831], [-0.712, 3.59, -15.817], [-3.064, 8.452, -15.748], [0.051, 10.007, -15.75], [3.445, 7.336, -15.312], [-5.362, 8.925, -15.254], [-2.98, 4.162, -15.302], [0.224, 5.738, -15.277], [-2.198, 10.612, -15.191], [1.529, 3.278, -14.426], [2.279, 9.569, -14.388], [-3.395, 12.865, -14.365], [-4.087, 6.47, -14.34], [-0.911, 8.002, -14.143], [-6.948, 7.944, -13.365], [1.894, 6.484, -13.395], [-1.341, 4.843, -13.36], [-3.871, 9.833, -13.257], [-0.515, 11.462, -13.296], [-2.138, 2.611, -11.812], [-6.383, 10.206, -11.78], [-1.592, 9.48, -11.669], [-3.921, 13.897, -11.514], [-4.077, 5.877, -11.477], [-0.049, 6.319, -11.3], [-1.97, 13.991, -9.879], [2.088, 6.051, -9.818], [-2.159, 6.0, -9.786], [-5.161, 10.006, -9.694], [-2.817, 9.938, -9.635], [2.029, 8.086, -8.602], [-2.039, 11.985, -8.512], [-5.962, 7.997, -8.512], [-1.996, 3.993, -8.522], [-5.945, 12.021, -8.501], [-2.099, 7.976, -8.388], [3.948, 8.026, -7.127], [0.075, 7.986, -7.126], [-3.955, 3.989, -7.107], [-0.037, 4.029, -7.102], [-3.988, 12.075, -7.03], [-4.051, 7.936, -6.974], [0.001, 2.016, -5.685], [0.012, 6.011, -5.667], [0.007, 9.991, -5.685], [-4.022, 5.951, -5.621], [-4.012, 10.016, -5.653], [-3.994, 14.054, -5.648], [-2.001, 14.008, -4.245], [-6.004, 10.006, -4.245], [2.001, 6.004, -4.245], [-2.001, 2.001, -4.245], [-2.001, 6.004, -4.245], [-2.001, 10.006, -4.245], [-6.004, 8.005, -2.83], [-6.004, 12.007, -2.83], [2.001, 8.005, -2.83], [-2.001, 4.002, -2.83], [-2.001, 8.005, -2.83], [-2.001, 12.007, -2.83], [-4.002, 4.002, -1.415], [-4.002, 8.005, -1.415], [-4.002, 12.007, -1.415], [0.0, 0.0, -1.415], [0.0, 4.002, -1.415], [0.0, 8.005, -1.415], [-4.002, 6.004, 0.0], [-4.002, 10.006, 0.0], [-4.002, 14.008, 0.0], [0.0, 2.001, 0.0], [0.0, 6.004, 0.0], [0.0, 10.006, 0.0], [-2.001, 2.001, 1.415], [-2.001, 6.004, 1.415], [-2.001, 10.006, 1.415], [-6.004, 6.004, 1.415], [-6.004, 10.006, 1.415], [2.001, 6.004, 1.415], [-2.001, 4.002, 2.83], [-2.001, 8.005, 2.83], [-2.001, 12.007, 2.83], [-6.004, 8.005, 2.83], [-6.004, 12.007, 2.83], [2.001, 8.005, 2.83], [0.0, 0.0, 4.245], [0.0, 4.002, 4.245], [0.0, 8.005, 4.245], [-4.002, 4.002, 4.245], [-4.002, 8.005, 4.245], [-4.002, 12.007, 4.245], [-0.005, 1.992, 5.687], [0.029, 5.999, 5.638], [0.002, 10.016, 5.682], [-4.021, 6.003, 5.657], [-4.008, 10.009, 5.675], [-4.011, 14.016, 5.656], [-1.977, 6.014, 6.972], [2.003, 6.056, 7.089], [-6.028, 6.097, 7.079], [-2.006, 10.064, 7.073], [1.991, 9.903, 7.119], [-6.0, 9.922, 7.105], [-2.006, 4.077, 8.455], [-2.091, 12.109, 8.519], [-5.985, 11.979, 8.507], [-1.946, 7.973, 8.429], [2.111, 7.942, 8.573], [-6.093, 7.986, 8.602], [0.082, 8.138, 9.732], [-0.002, 3.772, 9.711], [-4.047, 4.145, 9.778], [-3.999, 8.176, 9.561], [-4.068, 11.952, 10.017], [0.058, 10.16, 10.963], [-3.768, 9.766, 11.347], [-0.136, 2.41, 11.63], [-3.91, 5.565, 11.918], [-0.267, 6.903, 11.998], [-4.452, 13.212, 12.034], [0.86, 4.637, 13.243], [-1.546, 9.456, 13.251], [-2.491, 3.075, 13.254], [-4.814, 7.958, 13.289], [-4.329, 11.086, 14.151], [-2.086, 6.27, 14.222], [-1.32, 12.612, 14.272], [0.42, 1.507, 14.333], [1.2, 7.883, 14.354], [-6.588, 7.101, 14.982], [2.414, 5.613, 15.099], [-0.863, 4.023, 15.125], [-0.069, 10.362, 15.189], [-3.256, 8.767, 15.171], [-4.293, 6.654, 15.721], [-1.001, 8.215, 15.759], [-1.779, 1.886, 15.734], [1.449, 3.486, 15.714], [-3.421, 13.031, 15.798], [0.18, 5.927, 16.658], [-2.242, 10.716, 16.691], [3.36, 7.555, 16.689], [-3.057, 4.339, 16.65], [-5.463, 9.128, 16.642], [-0.226, 2.737, 17.728], [-2.652, 7.513, 17.726], [-5.053, 12.333, 17.779], [0.569, 9.129, 17.735], [-5.857, 5.923, 17.771], [-1.396, 5.039, 18.634], [-3.812, 9.831, 18.647], [1.803, 6.643, 18.656], [-0.6, 11.441, 18.657], [-6.996, 8.236, 18.648], [-6.068, 10.36, 19.269], [-0.465, 7.169, 19.254], [-2.865, 11.955, 19.277], [2.747, 8.777, 19.254], [-3.666, 5.561, 19.262], [0.786, 4.676, 20.171], [-1.625, 9.468, 20.165], [-4.023, 14.274, 20.164], [-2.418, 3.077, 20.168], [-4.826, 7.872, 20.173], [0.377, 1.47, 21.252], [-2.014, 6.272, 21.238], [-4.423, 11.069, 21.25], [1.185, 7.876, 21.241], [-1.224, 12.674, 21.242], [-0.852, 3.97, 22.149], [-3.268, 8.76, 22.152], [2.343, 5.568, 22.153], [-0.067, 10.365, 22.144], [-6.477, 7.161, 22.152], [1.408, 3.434, 22.764], [-0.992, 8.232, 22.753], [-3.405, 13.04, 22.759], [-1.804, 1.837, 22.756], [-4.206, 6.633, 22.755], [0.184, 5.931, 23.689], [-2.251, 10.716, 23.66], [3.354, 7.537, 23.677], [-3.032, 4.322, 23.644], [-5.457, 9.108, 23.674], [-0.25, 2.721, 24.733], [-2.627, 7.515, 24.726], [-5.043, 12.355, 24.742], [0.564, 9.123, 24.743], [-5.86, 5.933, 24.742]]}}], "notes_on_the_results": {"notes": ["in cell 1 the two interfaces together are rich in the semiconductor's anions, as the search could choose among a face's endings and add atoms; a real contact with fewer to draw on could have another barrier", "the search could add or remove atoms at the chemical potentials given, as if from a reservoir, and the interface energy includes what that gained; had the two crystals been their only source, with pure elements left over, the same cells would give 2.30 J/m², or less if those elements reacted in turn"]}, "run_times": ["structure search with the learned potential PET-MAD, 2 runs (178 to 189 atoms): 985 to 1,186 s each on 16 vCPUs (AMD EPYC).", "r²SCAN relaxation in our DFT code (189 atoms): 545 s on 16 vCPUs (Intel Xeon).", "r²SCAN single point in our DFT code (189 atoms): 898 s on 60 vCPUs (AMD EPYC)."]}